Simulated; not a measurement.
{"formula": "Y3Ru4Ga4", "space_group": "I-43m", "property": "relaxed structure and formation energy", "method": {"name": "r²SCAN", "program": "dft", "known_error": "On alloys and other crystals with few anions or none in our tests, it missed measured formation enthalpies by 0.05 eV per atom and volumes by 1.5% on average. Its competing phases and elements may have used any of our builds. Put on one zero, their energies agreed within 0.13 meV per atom in nine of ten, but about one magnetic run in fifty ended in another state."}, "notes": ["A learned potential took the relaxation's first steps, and DFT finished it. No distortion of lower symmetry was looked for, except any that an order of spins or orbitals brings, so the crystal may be unstable against one.", "The hull is built from a list of measured and predicted phases of these elements, in the same method. Most of those were relaxed by a learned potential and then loosely by DFT, which in a few left the potential's cell as it was.", "In our tests the cohesive energies of 22 transition metals missed by 0.4 eV per atom on average, and a compound carries its elements' errors in proportion.", "The states at the Fermi level are averaged over about 0.1 eV.", "The formation energy is relative to hcp Y (ferromagnetic in r²SCAN, unlike the real metal; the moments lower that metal by about 40 meV per Y atom), hcp Ru and α-Ga.", "Our list of phases has no other structure of this formula, so none was compared."], "values": {"formation_energy_eV_per_atom": -0.494, "energy_above_hull_meV_per_atom": 73, "cohesive_energy_eV_per_atom": 4.94, "band_gap_eV": 0.0, "states_at_fermi_level_per_eV_per_atom": 0.68, "unenhanced_sommerfeld_coefficient_mJ_per_K2_per_mol_of_atoms": 1.6, "density_g_per_cm3": 7.35, "volume_Å3_per_atom": 19.52, "magnetic_order": "none", "dimensions_of_bonding": 3, "is_polar": false, "nearest_neighbours_Å": {"Ru–Ga": 2.37, "Y–Ga": 3.1}, "neighbours": {"Y": "8 Ga (4 at 3.10 and 4 at 3.59 Å), 4 Ru at 3.12 Å and 4 Y at 3.77 Å", "Ru": "4 Ga (1 at 2.37 and 3 at 2.50 Å), 3 Ru at 2.70 Å and 3 Y at 3.12 Å", "Ga": "4 Ru (1 at 2.37 and 3 at 2.50 Å) and 6 Y (3 at 3.10 and 3 at 3.59 Å)"}, "shortest_distances_of_other_pairs_Å": {"Ga–Ga": 3.97}, "lowest_mixture_of_other_formulas": [{"formula": "YRuGa", "space_group": "Pnma", "share_of_atoms": 0.74, "formation_energy_eV_per_atom": -0.606, "structure_is_from": "OQMD"}, {"formula": "Y2Ru5Ga9", "space_group": "I4/mmm", "share_of_atoms": 0.208, "formation_energy_eV_per_atom": -0.569, "structure_is_by_analogy": true}, {"formula": "Ru", "share_of_atoms": 0.052}], "energy_above_that_mixture_meV_per_atom": 73}, "structure": {"cell": {"a": 7.544}, "sites": [["Y", "6b", 0, 0.5, 0.5], ["Ru", "8c", 0.1263, 0.1263, 0.1263], ["Ga", "8c", 0.3077, 0.3077, 0.3077]], "relaxed_in": "r²SCAN", "before_relaxation": {"source": "a calculated one from the Alexandria database", "space_group": "I-43m", "cell": {"a": 7.605}, "sites": [["Y", "6b", 0, 0.5, 0.5], ["Ru", "8c", 0.1255, 0.1255, 0.1255], ["Ga", "8c", 0.3068, 0.3068, 0.3068]]}}, "notes_on_the_results": {"notes": ["No lower state came from starting with parallel or opposed spins."]}, "run_times": {"relaxation_and_ground_state": ["The learned potential PET-MAD, first guess at the structure, which DFT may not use (11 atoms): 12 s on 4 vCPUs (AMD EPYC).", "r²SCAN single point, 7 runs: from 7 s (11 atoms, 6×6×6 k-mesh, light settings) to 47 s (22 atoms, 108 k-points, spin-polarised, light settings) on 4 vCPUs, summing to 2.4 min.", "r²SCAN single point, 4 runs (spin-polarised, light settings): from 10 s (11 atoms, 6×6×6 k-mesh) to 30 s (22 atoms, 108 k-points) on 16 vCPUs (AMD EPYC), summing to 88 s.", "r²SCAN relaxation (11 atoms, 6×6×6 k-mesh, 5 steps): 18 s on 4 vCPUs (Intel Xeon).", "r²SCAN single point with band energies (11 atoms, 6×6×6 k-mesh, bands at 50 k-points): 21 s on 4 vCPUs (AMD EPYC).", "Together these used 37 vCPU-minutes."]}}